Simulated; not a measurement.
{"series": "Exchange of hydroxide, oxide or water for L, with a charge of 0, to give Ti(IV) with 2 × L, at a net charge of +2", "what_changes": "the ligand L", "about": "These values are gathered from the members' own records, and the series may have further members that aren't given here. A pair of members is compared in the methods that have both. The methods disagree on it if two put it in opposite orders, each by more than any stated margin, and it's otherwise too close to tell if one is within that margin. Signs are counted likewise. A percentage is null where the mean size is within the margin. Agreement between methods doesn't show that they're right.", "quantities": [{"quantity": "log₁₀ K of exchange, with 12 outer waters", "methods_and_checks": ["Single points in def2-TZVPD and SMD water, with any CCSD(T) in a local approximation (DLPNO) and near its basis limit, on B3LYP-D4's structures and vibrations of the lowest forms that a learned potential proposed, at 25 °C. Any CCSD(T) has ωB97M-V's outer waters. All methods share their arrangements, which scatter by about 6 kJ/mol a solute, so small differences between members may be chance. We found too few measured constants of this sort to check it. As a rough guide, this is the check of our binding constants. Against 553 binding constants that were measured, or follow from measured constants, ωB97M-V's values with 12 outer waters were 2.5 powers of ten off on average (50% of their mean size), with a mean error of +1.8.", {"for": ["acetate, as C₂H₄O₂", "fluoride, as HF"], "about": "The local approximation can err more for a metal's oxo ions than for other species. On seven such reactions it was within 0.04 eV of canonical CCSD(T) for four, and off by 1.0, 2.2 and 2.3 powers of ten for the rest, the last being for HMnO₄'s pKa with no outer waters, which it puts at −2.0 against the canonical −4.3 (about 50% off)."}], "members": [{"member": "acetate, as C₂H₄O₂", "note": "[TiO(C₂H₄O₂)(H₂O)₄]²⁺ + C₂H₄O₂ ⇌ [TiO(C₂H₄O₂)₂(H₂O)₃]²⁺ + H₂O.", "ωB97M-V": -1.9, "PBE0-D3(BJ)": -2.7, "r²SCAN-D4": -1.7}, {"member": "acetylacetonate, as C₅H₈O₂", "note": "[Ti(C₅H₇O₂)(OH)(H₂O)₃]²⁺ + C₅H₈O₂ ⇌ [Ti(C₅H₇O₂)₂(H₂O)₂]²⁺ + 2 H₂O.", "ωB97M-V": -0.6, "PBE0-D3(BJ)": 3.1, "r²SCAN-D4": 3.5}, {"member": "fluoride, as HF", "note": "[TiF(OH)(H₂O)₄]²⁺ + HF ⇌ [TiF₂(H₂O)₄]²⁺ + H₂O. Its record lists a doubt.", "ωB97M-V": 0.8, "PBE0-D3(BJ)": 0.2, "r²SCAN-D4": 0.7, "CCSD(T)": -0.4}, {"member": "glycinate, as C₂H₅NO₂", "note": "[TiO(C₂H₅NO₂)(H₂O)₄]²⁺ + C₂H₅NO₂ ⇌ [TiO(C₂H₅NO₂)₂(H₂O)₃]²⁺ + H₂O.", "ωB97M-V": -0.1, "PBE0-D3(BJ)": -0.1, "r²SCAN-D4": -1.3}, {"member": "phosphate, as H₃PO₄", "note": "[TiO(H₃PO₄)(H₂O)₄]²⁺ + H₃PO₄ ⇌ [Ti(H₂PO₄)(H₃PO₄)(OH)(H₂O)₃]²⁺ + H₂O.", "ωB97M-V": 1.1, "PBE0-D3(BJ)": 1.6, "r²SCAN-D4": 1.5}, {"member": "silicate, as H₄SiO₄", "note": "[Ti(H₃SiO₄)(OH)(H₂O)₄]²⁺ + H₄SiO₄ ⇌ [Ti(H₃SiO₄)₂(H₂O)₄]²⁺ + H₂O.", "ωB97M-V": -2.0, "PBE0-D3(BJ)": -2.2, "r²SCAN-D4": -3.3}]}, {"quantity": "log₁₀ K of exchange, with no outer waters", "methods_and_checks": ["Single points in def2-TZVPD and SMD water, with any CCSD(T) in a local approximation (DLPNO) and near its basis limit, on B3LYP-D4's structures and vibrations of the lowest forms that a learned potential proposed, at 25 °C. Each species' form was chosen by ωB97M-V, allowing for outer waters, and so needn't be its lowest without them, or in another method. We found too few measured constants of this sort to check it. As a rough guide, this is the check of our binding constants. Against 553 binding constants that were measured, or follow from measured constants, ωB97M-V's values with no outer waters were 9.3 powers of ten off on average (185% of their mean size), with a mean error of +9.3.", {"for": ["acetate, as C₂H₄O₂", "fluoride, as HF"], "about": "The local approximation can err more for a metal's oxo ions than for other species. On seven such reactions it was within 0.04 eV of canonical CCSD(T) for four, and off by 1.0, 2.2 and 2.3 powers of ten for the rest, the last being for HMnO₄'s pKa with no outer waters, which it puts at −2.0 against the canonical −4.3 (about 50% off)."}], "members": [{"member": "acetate, as C₂H₄O₂", "note": "[TiO(C₂H₄O₂)(H₂O)₄]²⁺ + C₂H₄O₂ ⇌ [TiO(C₂H₄O₂)₂(H₂O)₃]²⁺ + H₂O.", "ωB97M-V": -3.2, "PBE0-D3(BJ)": -2.3, "r²SCAN-D4": -2.2}, {"member": "acetylacetonate, as C₅H₈O₂", "note": "[Ti(C₅H₇O₂)(OH)(H₂O)₃]²⁺ + C₅H₈O₂ ⇌ [Ti(C₅H₇O₂)₂(H₂O)₂]²⁺ + 2 H₂O.", "ωB97M-V": 1.0, "PBE0-D3(BJ)": 3.9, "r²SCAN-D4": 4.5, "LC-ωPBE-D3(BJ)": -0.1}, {"member": "fluoride, as HF", "note": "[TiF(OH)(H₂O)₄]²⁺ + HF ⇌ [TiF₂(H₂O)₄]²⁺ + H₂O. Its record lists a doubt.", "ωB97M-V": 1.9, "PBE0-D3(BJ)": 1.7, "r²SCAN-D4": 2.7, "LC-ωPBE-D3(BJ)": 2.2, "CCSD(T)": 0.7}, {"member": "glycinate, as C₂H₅NO₂", "note": "[TiO(C₂H₅NO₂)(H₂O)₄]²⁺ + C₂H₅NO₂ ⇌ [TiO(C₂H₅NO₂)₂(H₂O)₃]²⁺ + H₂O.", "ωB97M-V": 7.5, "PBE0-D3(BJ)": 7.8, "r²SCAN-D4": 8.3, "LC-ωPBE-D3(BJ)": 7.4}, {"member": "phosphate, as H₃PO₄", "note": "[TiO(H₃PO₄)(H₂O)₄]²⁺ + H₃PO₄ ⇌ [Ti(H₂PO₄)(H₃PO₄)(OH)(H₂O)₃]²⁺ + H₂O.", "ωB97M-V": 4.1, "PBE0-D3(BJ)": 5.5, "r²SCAN-D4": 6.4, "LC-ωPBE-D3(BJ)": 3.9}, {"member": "silicate, as H₄SiO₄", "note": "[Ti(H₃SiO₄)(OH)(H₂O)₄]²⁺ + H₄SiO₄ ⇌ [Ti(H₃SiO₄)₂(H₂O)₄]²⁺ + H₂O.", "ωB97M-V": -0.4, "PBE0-D3(BJ)": 0.4, "r²SCAN-D4": 0.0, "LC-ωPBE-D3(BJ)": 0.2}]}, {"quantity": "the product's shortest bond from the centre to that ligand, in Å", "methods_and_checks": ["B3LYP-D4 in C-PCM water, with no outer waters. Each species' form was chosen by ωB97M-V, allowing for outer waters, and so needn't be its lowest without them, or in another method."], "members": [{"member": "acetate, as C₂H₄O₂", "note": "In [TiO(C₂H₄O₂)₂(H₂O)₃]²⁺.", "B3LYP-D4": 2.037}, {"member": "acetylacetonate, as C₅H₈O₂", "note": "In [Ti(C₅H₇O₂)₂(H₂O)₂]²⁺.", "B3LYP-D4": 1.861}, {"member": "fluoride, as HF", "note": "In [TiF₂(H₂O)₄]²⁺.", "B3LYP-D4": 1.761}, {"member": "glycinate, as C₂H₅NO₂", "note": "In [TiO(C₂H₅NO₂)₂(H₂O)₃]²⁺.", "B3LYP-D4": 2.002}, {"member": "phosphate, as H₃PO₄", "note": "In [Ti(H₂PO₄)(H₃PO₄)(OH)(H₂O)₃]²⁺.", "B3LYP-D4": 1.878}, {"member": "silicate, as H₄SiO₄", "note": "In [Ti(H₃SiO₄)₂(H₂O)₄]²⁺.", "B3LYP-D4": 1.785}]}]}